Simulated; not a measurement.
{"formula": "TiPt14Cu", "space_group": "P4/mmm", "property": "relaxed structure and formation energy", "method": {"name": "r²SCAN", "program": "our DFT code", "known_error": "On alloys and other crystals with few anions or none in our tests, it missed measured formation enthalpies by 0.05 eV per atom and volumes by 1.5% on average. Its competing phases and elements may have used any of our builds. Put on one zero, their energies agreed within 0.13 meV per atom in nine of ten, but about one magnetic run in fifty ended in another state."}, "notes": ["A learned potential took the relaxation's first steps, and DFT finished it. No distortion of lower symmetry was looked for, except any that an order of spins or orbitals brings, so the crystal may be unstable against one.", "The values with spin–orbit coupling rest on a further run, with no atom moved. All the others leave it out. In our tests on six compounds, our DFT code and VASP differed by 0.01 eV per atom on average in the coupling's effect on the formation energy.", "The hull is built from a list of measured and predicted phases of these elements, in the same method. Most of those were relaxed by a learned potential and then loosely by DFT, which in a few left the potential's cell as it was.", "In our tests the cohesive energies of 22 transition metals missed by 0.4 eV per atom on average, and a compound carries its elements' errors in proportion.", "The states at the Fermi level are averaged over about 0.1 eV.", "A label such as Pt1 counts that element's sites, in the structure's order.", "The formation energy is relative to ω-Ti (lower in r²SCAN than its usual form), fcc Pt and fcc Cu.", "Our list of phases has no other structure of this formula, so none was compared."], "structure": {"cell": {"a": 5.53, "c": 7.858}, "sites": [["Ti", "1a", 0, 0, 0], ["Pt", "1b", 0, 0, 0.5], ["Pt", "1d", 0.5, 0.5, 0.5], ["Pt", "2e", 0, 0.5, 0.5], ["Pt", "2f", 0, 0.5, 0], ["Pt", "8r", 0.2493, 0.2493, 0.242], ["Cu", "1c", 0.5, 0.5, 0]], "relaxed_in": "r²SCAN", "before_relaxation": {"source": "a calculated one from the Alexandria database", "space_group": "P4/mmm", "cell": {"a": 5.618, "c": 7.818}, "sites": [["Ti", "1a", 0, 0, 0], ["Pt", "1b", 0, 0, 0.5], ["Pt", "1d", 0.5, 0.5, 0.5], ["Pt", "2e", 0, 0.5, 0.5], ["Pt", "2f", 0, 0.5, 0], ["Pt", "8r", 0.249, 0.249, 0.2423], ["Cu", "1c", 0.5, 0.5, 0]]}}, "values": {"formation_energy_eV_per_atom": -0.277, "energy_above_hull_meV_per_atom": 37, "cohesive_energy_eV_per_atom": 5.78, "band_gap_eV": 0.0, "states_at_fermi_level_per_eV_per_atom": 1.14, "unenhanced_sommerfeld_coefficient_mJ_per_K2_per_mol_of_atoms": 2.69, "density_g_per_cm3": 19.64, "volume_Å3_per_atom": 15.02, "magnetic_order": "none", "formation_energy_with_spin_orbit_eV_per_atom": -0.266, "band_gap_with_spin_orbit_eV": 0.0, "states_at_fermi_level_with_spin_orbit_per_eV_per_atom": 1.08, "dimensions_of_bonding": 3, "is_polar": false, "nearest_neighbours_Å": {"Ti–Pt": 2.72, "Pt–Cu": 2.73, "Pt–Pt": 2.73}, "neighbours": {"Ti": "12 Pt (8 at 2.72 and 4 at 2.77 Å) [cuboctahedron]", "Pt1, Pt2 and Pt3": "12 Pt at 2.77 to 2.82 Å [cuboctahedron]", "Pt4": "8 Pt at 2.73 Å, 2 Ti at 2.77 Å and 2 Cu at 2.77 Å [cuboctahedron]", "Pt5": "1 Ti at 2.72 Å, 10 Pt at 2.73 to 2.82 Å and 1 Cu at 2.73 Å [cuboctahedron]", "Cu": "12 Pt (8 at 2.73 and 4 at 2.77 Å) [cuboctahedron]"}, "shortest_distances_of_other_pairs_Å": {"Ti–Cu": 3.91}, "lowest_mixture_of_other_formulas": [{"formula": "TiPt8", "space_group": "I4/mmm", "share_of_atoms": 0.562, "formation_energy_eV_per_atom": -0.487, "structure_is_from": "the Materials Project"}, {"formula": "Pt7Cu", "space_group": "Fm-3m", "share_of_atoms": 0.375, "formation_energy_eV_per_atom": -0.082, "structure_is_from": "the Materials Project"}, {"formula": "Pt3Cu", "space_group": "Cmmm", "share_of_atoms": 0.062, "formation_energy_eV_per_atom": -0.141, "structure_is_from": "Alexandria"}], "energy_above_that_mixture_meV_per_atom": 37}, "notes_on_the_results": {"notes": ["No lower state came from starting with parallel or opposed spins."]}, "run_times": {"relaxation_and_ground_state": ["The learned potential PET-MAD, first guess at the structure, which DFT may not use (16 atoms): 14 s on 4 vCPUs (AMD EPYC).", "Our DFT code, r²SCAN single point, 17 runs (16 atoms): from 12 s (150 k-points, light settings) to 1.9 min (150 k-points, spin-polarised, light settings) on 4 vCPUs (Intel Xeon), summing to 12 min.", "Our DFT code, r²SCAN single point, 4 runs (16 atoms): from 15 s (150 k-points, spin-polarised, light settings) to 48 s (864 k-points) on 16 vCPUs (Intel Xeon), summing to 1.8 min.", "Our DFT code, r²SCAN relaxation (16 atoms, 150 k-points, 5 steps): 9 s on 16 vCPUs (Intel Xeon).", "Our DFT code, r²SCAN single point with band energies (16 atoms, 245 k-points, bands at 100 k-points): 14 s on 16 vCPUs (AMD EPYC).", "Our DFT code, r²SCAN single point with density of states (16 atoms, 72 k-points, 576-point k-mesh for the density of states): 24 s on 16 vCPUs (Intel Xeon).", "Our DFT code, r²SCAN+SOC single point with density of states (16 atoms, 72 k-points, 576-point k-mesh for the density of states): 45 s on 16 vCPUs (Intel Xeon).", "Together these used 1.7 vCPU-hours."]}}